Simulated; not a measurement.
{"formula": "C3H4N4", "space_group": "P-1", "property": "lattice thermal conductivity", "of": {"temperature_K": 600}, "method": {"name": "the phonons' Boltzmann equation with three-phonon, four-phonon and isotope scattering, and wave-like tunnelling between branches, on forces from r²SCAN+rVV10", "program": "The DFT code, phono3py 4.13 and FourPhonon 1.3, with our own scripts for the force constants", "known_error": "In our tests near 300 K, some in PBEsol, crystals that were too anharmonic for this method or had imaginary modes came out at 0.3 to 4 times the measured value."}, "notes": ["An element's sites are numbered in the order in which the structure lists them.", "Wavevectors q are in the reciprocal axes of the conventional cell.", "The remaining notes are on the crystal's structure and ground state.", "In a crystal of molecules, the gap in r²SCAN+rVV10 was typically 35 to 45% narrower than by G₀W₀ in our tests."], "caution": "Some of these results are doubtful; see the notes after them.", "structure": {"cell": {"a": 5.042, "b": 6.057, "c": 6.766, "alpha": 85.29, "beta": 79.27, "gamma": 78.75}, "sites": [["C", "2i", 0.1083, 0.4871, 0.2024], ["C", "2i", 0.1925, 0.1226, 0.6876], ["C", "2i", 0.2929, 0.3228, 0.6353], ["H", "2i", 0.1941, 0.1479, 0.1654], ["H", "2i", 0.3088, 0.9577, 0.6475], ["H", "2i", 0.4522, 0.3021, 0.0473], ["H", "2i", 0.4967, 0.3212, 0.5471], ["N", "2i", 0.0583, 0.8721, 0.2083], ["N", "2i", 0.1441, 0.52, 0.687], ["N", "2i", 0.2115, 0.6792, 0.1495], ["N", "2i", 0.2704, 0.2948, 0.1427]], "relaxed_in": "r²SCAN+rVV10", "starting_structure": "a measured one from the Crystallography Open Database"}, "values": {"conductivity_W_per_m_K": null}, "ground_state": {"method": "r²SCAN+rVV10", "program": "dft", "energy_above_hull_meV_per_atom": 246, "magnetic_order": "none"}, "notes_on_the_results": {"notes": ["The conductivity isn't settled, since the calculation gives its phonons a mean width of 27.2% of their frequencies, counting none as over 100%, which is too wide for the method, whose limit is 8%. That width may be the method's error, since the crystal has stiff bonds, with phonons up to 3357 cm⁻¹, and where such bonds swing, as in a molecular ion, this method can overstate four-phonon scattering. Without four-phonon scattering, whose calculated rates are unsure once they are so high, the mean width would be 3.6%. The fitted force constants give no imaginary phonon.", "Much of the heat would pass by tunnelling between modes, which this method overestimates in a crystal of weakly bound layers, chains or molecules. The solution itself came to 1.93 W/(m K), as a mean over directions. That and the figures below may be far off, and count as no values. In our tests, crystals that were too anharmonic mostly came out at 0.4 to 0.9 times their measured conductivities, but CuI at 4 times. The force constants were fitted to the forces in 142 randomly displaced supercells, with Born charges found by perturbation theory with r²SCAN.", "By direction, the solution came to 2.16 W/(m K) along a, 2.59 along b and 0.65 along c, and its principal values are 0.22, 2.59 and 2.98. The lowest lies 23° from c. The lowest isn't settled, since much of it is tunnelling between modes, which this method overestimates across weakly bound layers or chains. The middle principal value, 2.59, may be too high, since 82% of it is tunnelling between modes, which this method overestimates across weakly bound chains or molecules.", "The heat capacity is 2.87 MJ/(m³ K). In displacements as large as classical thermal motion's, the cubic forces are 17% of the harmonic ones. The strongest bonds set that figure, which says little of a loosely held atom. Over all the modes, most of which carry little heat, the phonons' widths are on average 27.2% of their frequencies, and would be 3.6% without four-phonon scattering. Four-phonon collisions make 45% of the scattering of those that carry the heat.", "Half of the heat is carried by phonons below 48 cm⁻¹, and nine tenths below 145, in a spectrum that reaches 3357 and whose widest gap runs from 1695 to 3141. Half is carried by free paths of over 3.0 nm, in modes that hold 0.63% of the heat capacity. Half is carried by phonons that are faster than 2.8 km/s, and half by those that live longer than 0.99 ps. These medians follow whichever modes still carry the heat, so more scattering can raise them.", "By frequency, in steps of 50 cm⁻¹ from zero, the shares of the heat are 51, 34, 6, 3, 0, 0, 0, 0, 0 and 3%, with 3% above 500. By branch, counted from the lowest at each wavevector, the first 6 carry 25, 24, 28, 6, 2 and 2%, and the other 60 together 13%.", "These are the 8 modes with the largest shares of the heat on this mesh of 245 wavevectors, each with its number of equivalent wavevectors, its frequency, speed and lifetime, and their joint share: branch 3 at q = (0, 1/7, 0), ×2, 48 cm⁻¹, 5.9 km/s, 1.8 ps, 5.0%; branch 2 at q = (1/7, 0, 1/5), ×2, 26 cm⁻¹, 3.1 km/s, 3.6 ps, 3.4%; branch 3 at q = (1/7, 1/7, 1/5), ×2, 54 cm⁻¹, 5.7 km/s, 1.2 ps, 3.4%; branch 3 at q = (0, 0, 1/5), ×2, 37 cm⁻¹, 3.8 km/s, 2.1 ps, 3.2%; branch 3 at q = (0, 1/7, −1/5), ×2, 61 cm⁻¹, 5.7 km/s, 1.2 ps, 3.1%; branch 1 at q = (0, 0, 1/5), ×2, 21 cm⁻¹, 3.1 km/s, 2.8 ps, 2.9%; branch 2 at q = (1/7, 0, 0), ×2, 27 cm⁻¹, 3.4 km/s, 2.1 ps, 2.4%; branch 3 at q = (1/7, 0, 0), ×2, 46 cm⁻¹, 4.3 km/s, 1.2 ps, 2.3%. The modes nearest Γ also stand for the longer waves that the mesh misses, so their shares, and those of the lowest frequencies, depend on the mesh. The four-phonon rates are sampled at random, so the lifetime and share of a mode that is scattered mostly that way can be far off.", "It would be 27% higher without four-phonon scattering, the same with one isotope of each element, and the same by relaxation times, which treat every collision as resisting the flow. Tunnelling between modes gives 83% of it, or 1.6 W/(m K), which is left out of the shares of the heat above. Our own correction for the longest sound waves, which phono3py's mesh samples poorly, gives 3% of the conductivity. In grains of 100 nm, whose walls scatter every phonon, it is 1.92 W/(m K), or 99% as much. That includes 1.6 W/(m K) of tunnelling, which was calculated again with the walls' scattering added to the modes' widths. Of the heat in those grains, tunnelling aside, half is carried below 50 cm⁻¹ and nine tenths below 148, and the lowest three branches carry 76%. Tunnelling isn't calculated again for the mean values without four-phonon scattering and with one isotope of each element, but is held at 1.6 W/(m K).", "By the fitted force constants, the lowest optical mode at Γ is 77 cm⁻¹, with 53% of its kinetic energy on N (19% on N1 and 12% on N3) and 42% on C (20% on C2 and 12% on C3); and the lowest mode of the waves that double the cell, at q = (1/2, 0, 0), is 34 cm⁻¹, moving the atoms mostly along b, with 57% of its kinetic energy on N (15% on N2 and 14% on N4) and 38% on C (13% on C3 and 13% on C2). Under 40 cm⁻¹ the fit can be off by tens of cm⁻¹, and can hide a weak instability. A mode can be low because its atoms are heavy, so these shares needn't show which atom is held most loosely.", "At 600 K its phonons are strongly damped. Heat then also shifts their frequencies, which is left out, and can change the value by a third or more. The widths and the four-phonon share may be too high, and the conductivity too low, since the crystal has stiff bonds, with phonons up to 3357 cm⁻¹, and where such bonds swing, as in a molecular ion, this method can overstate four-phonon scattering. Hydrogen's zero-point motion is large, and its effect on the force constants is left out. In our test, r²SCAN gave LiH 1.5 times its measured conductivity, and NaH 3 times a pressed pellet's.", "A separate calculation of its harmonic spectrum, by frozen waves, found no imaginary mode at its own wavevectors.", "The remaining notes are on the crystal's structure and ground state.", "Its volume ends 8% smaller than in the measured structure from which it began. The calculation leaves out thermal and zero-point expansion."]}, "run_times": {"this_property": ["Drawing of randomly displaced supercells: 4 s on 4 vCPUs (AMD EPYC).", "r²SCAN+rVV10 single point, 144 runs: from 3 s (88 atoms, 4 k-points) to 21 s (110 atoms, 6 k-points) on 16 vCPUs, summing to 21 min.", "r²SCAN+rVV10 single point, 2 runs (66 atoms, 4 k-points): 7 to 12 s each on 4 vCPUs (Intel Xeon).", "r²SCAN DFPT permittivity and Born charges with their ground state (22 atoms, 80 k-points, further k-points of its own for the field's response): 15 s on 16 vCPUs (Intel Xeon).", "phono3py and FourPhonon, phonon Boltzmann transport with three-phonon scattering and randomly sampled four-phonon processes, after a fit of force constants to given forces (22 atoms, 245 three-phonon q-points): 17 min on 16 vCPUs (AMD EPYC).", "Together these used 10 vCPU-hours."]}}